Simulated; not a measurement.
{"formula": "Tb3FeGaS7", "space_group": "P6_3", "property": "infrared spectrum", "method": {"name": "r²SCAN, from the harmonic vibrations at Γ and the Born charges, with those charges from Berry phases, and with the electronic permittivity in HSE06", "program": "our DFT code", "known_error": "In our tests of r²SCAN on 200 measured infrared and Raman lines of 41 crystals, half of the frequencies were within 1.6% and nine in ten within 7%, soft ones worst, but no intensity was compared with a measurement; none of those tests used our PAW files with 4f in the core or was on a magnet."}, "notes": ["In our tests HSE06's electronic permittivity was 5% below the measured one in MnO, and 7 to 25% below PBEsol+U's in four oxides.", "By symmetry, the optical modes are 12E2, seen in Raman spectra alone; 11A + 11E1, seen in both Raman and infrared spectra; and 12B, seen in neither.", "Only a few kinds of bond are examined in naming a mode's motion, so it may also stretch others.", "The magnetic order has less symmetry than the atoms, and the modes are averaged over its domains, so any splitting that it causes is left out.", "The lines are at their harmonic, transverse frequencies. Stability away from Γ wasn't calculated. Intensities are areas, averaged over directions and for a mole of the formula as it's written. A relative one has the largest as 100, and is null where symmetry forbids the line. Brackets give the direction of the field that is absorbed. Only the main shares of the kinetic energy are given.", "The remaining notes are on the crystal's structure and ground state.", "Tb is calculated as trivalent, with its 4f electrons held in the core, so their moment and levels are left out. Its PAW file is pslibrary's, regenerated with an added f projector that was set by agreement with VASP.", "r²SCAN can choose the wrong magnetic order, or give one to a crystal that really has none."], "caution": "The crystal's structure or ground state is in some doubt; see the notes after the results.", "structure": {"cell": {"a": 9.642, "c": 6.147}, "sites": [["Tb", "6c", 0.1547, 0.3772, 0], ["Fe", "2a", 0, 0, 0.3263], ["Ga", "2b", "1/3", "2/3", 0.4248], ["S", "2b", "1/3", "2/3", 0.7899], ["S", "6c", 0.0891, 0.5685, 0.2682], ["S", "6c", 0.1022, 0.2375, 0.5858]], "relaxed_in": "r²SCAN", "starting_structure": "a measured one from the Crystallography Open Database"}, "values": {"infrared_active_lines": 22, "strongest_line_cm-1": 198, "its_intensity_km_per_mol": 1878, "total_intensity_km_per_mol": 5331, "highest_polar_longitudinal_frequency_cm-1": 403, "lines": [{"frequency_cm-1": 47, "symmetry": "A (∥ c)", "relative_intensity": 0, "raman_active": true, "kinetic_energy": "Tb 88%"}, {"frequency_cm-1": 69, "symmetry": "E2", "relative_intensity": null, "raman_active": true, "kinetic_energy": "Tb 86%"}, {"frequency_cm-1": 71, "symmetry": "B", "relative_intensity": null, "raman_active": false, "kinetic_energy": "Tb 94%"}, {"frequency_cm-1": 77, "symmetry": "E1 (⊥ c)", "relative_intensity": 0, "raman_active": true, "kinetic_energy": "Tb 91%"}, {"frequency_cm-1": 84, "symmetry": "E2", "relative_intensity": null, "raman_active": true, "kinetic_energy": "Tb 83%"}, {"frequency_cm-1": 86, "symmetry": "B", "relative_intensity": null, "raman_active": false, "kinetic_energy": "Tb 70%, Ga 16%"}, {"frequency_cm-1": 89, "symmetry": "E1 (⊥ c)", "relative_intensity": 1, "raman_active": true, "kinetic_energy": "Tb 74%, Fe 17%"}, {"frequency_cm-1": 90, "symmetry": "E2", "relative_intensity": null, "raman_active": true, "kinetic_energy": "Tb 84%"}, {"frequency_cm-1": 97, "symmetry": "A (∥ c)", "relative_intensity": 0, "raman_active": true, "kinetic_energy": "Fe 64%, S 21%"}, {"frequency_cm-1": 111, "symmetry": "E1 (⊥ c)", "relative_intensity": 1, "raman_active": true, "kinetic_energy": "Ga 44%, S 30%, Fe 21%"}, {"frequency_cm-1": 114, "symmetry": "E2", "relative_intensity": null, "raman_active": true, "kinetic_energy": "Fe 67%"}, {"frequency_cm-1": 118, "symmetry": "E2", "relative_intensity": null, "raman_active": true, "kinetic_energy": "Ga 42%, S 22%, Fe 19%"}, {"frequency_cm-1": 125, "symmetry": "E1 (⊥ c)", "relative_intensity": 17, "raman_active": true, "kinetic_energy": "Tb 45%, S 26%, Fe 20%"}, {"frequency_cm-1": 127, "symmetry": "B", "relative_intensity": null, "raman_active": false, "kinetic_energy": "Tb 94%"}, {"frequency_cm-1": 146, "symmetry": "A (∥ c)", "relative_intensity": 2, "raman_active": true, "kinetic_energy": "Tb 36%, Ga 33%, S 27%"}, {"frequency_cm-1": 156, "symmetry": "A (∥ c)", "relative_intensity": 11, "raman_active": true, "kinetic_energy": "Tb 77%"}, {"frequency_cm-1": 161, "symmetry": "B", "relative_intensity": null, "raman_active": false, "kinetic_energy": "Fe 49%, Ga 22%, S 21%"}, {"frequency_cm-1": 177, "symmetry": "B", "relative_intensity": null, "raman_active": false, "kinetic_energy": "S 56%, Fe 19%, Ga 15%"}, {"frequency_cm-1": 182, "symmetry": "A (∥ c)", "relative_intensity": 24, "raman_active": true, "kinetic_energy": "S 76%"}, {"frequency_cm-1": 185, "symmetry": "E1 (⊥ c)", "relative_intensity": 5, "raman_active": true, "kinetic_energy": "S 85%"}, {"frequency_cm-1": 186, "symmetry": "B", "relative_intensity": null, "raman_active": false, "kinetic_energy": "S 59%, Tb 17%"}, {"frequency_cm-1": 192, "symmetry": "E2", "relative_intensity": null, "raman_active": true, "kinetic_energy": "S 91%"}, {"frequency_cm-1": 196, "symmetry": "A (∥ c)", "relative_intensity": 24, "raman_active": true, "kinetic_energy": "S 79%"}, {"frequency_cm-1": 198, "symmetry": "E1 (⊥ c)", "relative_intensity": 100, "raman_active": true, "kinetic_energy": "S 71%, Fe 18%"}, {"frequency_cm-1": 206, "symmetry": "E2", "relative_intensity": null, "raman_active": true, "kinetic_energy": "S 88%"}, {"frequency_cm-1": 228, "symmetry": "E1 (⊥ c)", "relative_intensity": 8, "raman_active": true, "kinetic_energy": "S 91%"}, {"frequency_cm-1": 229, "symmetry": "A (∥ c)", "relative_intensity": 3, "raman_active": true, "kinetic_energy": "S 90%"}, {"frequency_cm-1": 233, "symmetry": "E2", "relative_intensity": null, "raman_active": true, "kinetic_energy": "S 96%"}, {"frequency_cm-1": 239, "symmetry": "A (∥ c)", "relative_intensity": 16, "raman_active": true, "kinetic_energy": "S 79%, Ga 19%"}, {"frequency_cm-1": 244, "symmetry": "E1 (⊥ c)", "relative_intensity": 4, "raman_active": true, "kinetic_energy": "S 94%"}, {"frequency_cm-1": 246, "symmetry": "E2", "relative_intensity": null, "raman_active": true, "kinetic_energy": "S 92%"}, {"frequency_cm-1": 248, "symmetry": "B", "relative_intensity": null, "raman_active": false, "kinetic_energy": "S 97%"}, {"frequency_cm-1": 255, "symmetry": "B", "relative_intensity": null, "raman_active": false, "kinetic_energy": "S 86%"}, {"frequency_cm-1": 260, "symmetry": "E2", "relative_intensity": null, "raman_active": true, "kinetic_energy": "S 94%"}, {"frequency_cm-1": 262, "symmetry": "E1 (⊥ c)", "relative_intensity": 35, "raman_active": true, "kinetic_energy": "S 91%"}, {"frequency_cm-1": 271, "symmetry": "B", "relative_intensity": null, "raman_active": false, "kinetic_energy": "S 88%"}, {"frequency_cm-1": 284, "symmetry": "E2", "relative_intensity": null, "raman_active": true, "kinetic_energy": "S 98%"}, {"frequency_cm-1": 292, "symmetry": "A (∥ c)", "relative_intensity": 5, "raman_active": true, "kinetic_energy": "S 97%"}, {"frequency_cm-1": 293, "symmetry": "E1 (⊥ c)", "relative_intensity": 0, "raman_active": true, "kinetic_energy": "S 94%"}, {"frequency_cm-1": 296, "symmetry": "B", "relative_intensity": null, "raman_active": false, "kinetic_energy": "S 97%"}, {"frequency_cm-1": 354, "symmetry": "E1 (⊥ c)", "relative_intensity": 15, "raman_active": true, "kinetic_energy": "S 78%, Ga 22%", "motion": "stretches Ga–S"}, {"frequency_cm-1": 354, "symmetry": "A (∥ c)", "relative_intensity": 2, "raman_active": true, "kinetic_energy": "S 99%", "motion": "stretches Ga–S"}, {"frequency_cm-1": 358, "symmetry": "B", "relative_intensity": null, "raman_active": false, "kinetic_energy": "S 98%", "motion": "stretches Ga–S"}, {"frequency_cm-1": 362, "symmetry": "E2", "relative_intensity": null, "raman_active": true, "kinetic_energy": "S 74%, Ga 25%", "motion": "stretches Ga–S"}, {"frequency_cm-1": 388, "symmetry": "B", "relative_intensity": null, "raman_active": false, "kinetic_energy": "S 77%, Ga 23%", "motion": "stretches Ga–S"}, {"frequency_cm-1": 389, "symmetry": "A (∥ c)", "relative_intensity": 11, "raman_active": true, "kinetic_energy": "S 78%, Ga 21%", "motion": "stretches Ga–S"}]}, "ground_state": {"method": "r²SCAN", "program": "our DFT code", "energy_above_hull_meV_per_atom": 12, "magnetic_order_without_4f_moments": "antiferromagnetic", "kind_of_order_is_decided_in_this_method": false}, "notes_on_the_results": {"notes": ["The Born charges, as means over directions and each element's atoms, are 4.12 for Tb, 1.93 for Fe, 2.65 for Ga and −2.42 for S. A line's dipole needn't follow from the mean Born charges, since their principal values run from 3.32 to 5.26 for Tb, from 1.49 to 2.82 for Fe and from −2.93 to −1.90 for S.", "The remaining notes are on the crystal's structure and ground state.", "The magnetic order is undecided, since the states that were compared may fill their orbitals differently.", "A distortion to a lower symmetry strains the crystal by up to 0.5% and shifts atoms by up to 0.04 Å, which is averaged out in the structure that is given.", "Without a U, the gap in r²SCAN of a compound with moments on an open d shell can be several times too narrow."]}, "run_times": {"this_property": ["Our DFT code, r²SCAN finite-difference Γ-point phonons with their ground state (24 atoms, 48 k-points, spin-polarised): 3.2 h on 16 vCPUs (Intel Xeon).", "Our DFT code, r²SCAN single point with Berry-phase polarisation, 73 runs (24 atoms, 96 k-points, spin-polarised): 80 s to 4.1 min each on 16 vCPUs (Intel Xeon), summing to 2.9 h.", "Our DFT code, HSE06 single point (24 atoms, 24 k-points, spin-polarised): 55 min on 16 vCPUs (Intel Xeon).", "Our DFT code, HSE06 DFPT permittivity and Born charges with their ground state (24 atoms, 24 k-points, spin-polarised): 4.5 h on 32 vCPUs (Intel Xeon).", "Together these used 254 vCPU-hours."]}}